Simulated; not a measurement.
{"reaction": "[WO(H₂PO₄)₂(OH)₂(H₂O)] ⇌ [WO₂(H₂PO₄)₂(OH)(H₂O)]⁻ + H⁺", "what": "Loss of a proton from W(VI) with 2 × phosphate, at a net charge of 0", "ligand": {"name": "phosphate", "as_a_neutral_molecule": "H₃PO₄", "SMILES_without_its_movable_protons,_and_with_its_donors_numbered": "[O-:1]P([O-:2])([O-:3])=[O:4]"}, "about": "An equilibrium in water at 25 °C and infinite dilution, of the sort that decides what wet etches, cleans and polishes dissolve and keep in solution. A complex here has one central atom, and is given in its lowest form found, with whatever number of bound waters that has. Ions and ligands are crossed to fill series, so many of these species would really precipitate, polymerise or react further, or form too slowly to be seen, and none of that is considered.", "series": ["Loss of a proton from M(VI) with 2 × phosphate, at a net charge of 0", "Loss of a proton from W(VI) with 2 × L, at a net charge of 0", "Loss of a proton from W(VI) with n × phosphate, at a net charge of 0", "Loss of a proton from W(VI) with 2 × phosphate, at a net charge of q"], "method": {"solvent": "There are two models of the water, both inside a continuum. The fuller one gives each solute 12 explicit outer waters, beyond any that are bound to its centre. The other has no outer waters. The continuum has no hydrogen bonds, and hydrates small or highly charged ions too weakly, so without outer waters a reaction that neutralises charge is often too favourable by many powers of ten.", "structures": "The learned potential OrbMol-v2, with a cheap continuum and corrections from DFT, searched the number of bound waters, the donors, the protons' places, the shape and the conformation. The lowest forms were then relaxed in B3LYP-D4 by PySCF, in C-PCM water with SMD's radii, with def2-SVP on H to F, def2-TZVP on heavier atoms (less the main groups' f functions), and diffuse functions on N, chalcogens and halogens. They were ranked by their free energy in ωB97M-V, the main method, less 8 kJ/mol for each bound water, which is our estimate of its gain from outer waters. The lowest was given outer waters, as were any close second and any likely form with one or two more bound waters, which may last only among outer ones. The lowest of those was then taken, by that method and the potential's vibrations, or by DFT's own where those were in doubt. It's used in every method. The model with no outer waters uses the form from which that cluster was begun, which needn't be its own lowest. Except under its clusters, a species is described below as it is with no outer waters.", "outer_waters": "The learned potential searched about 250 arrangements of the outer waters on that form, and B3LYP-D4 relaxed the whole of the likeliest cluster in which the solute keeps its protons and ligands. Its vibrations are from one-sided differences of DFT's forces, less the potential's estimate of their anharmonic error. A solute X has the chemical potential of X(H₂O)₁₂, less that of (H₂O)₁₂ at a twelfth of the liquid's concentration. One minimum so stands for the liquid's many arrangements. Bound waters may come off as it relaxes, which leaves more than 12 outer ones, and those further ones are subtracted at water's own chemical potential. The solute's conformation isn't searched again among the waters, so it may keep an inner hydrogen bond that they would really open. A free ligand, or an ion with only water's ligands, usually has the mean of two or three independent searches. Any CCSD(T) value with outer waters is ωB97M-V's, plus what CCSD(T) changes in the reaction without them, in which each proton is for this counted as H₃O⁺ less H₂O. There is none if a species has another form among the waters.", "free_energies": "All methods share the terms for nuclear motion: a rigid rotor with B3LYP-D4's unscaled harmonic vibrations, from differences of its forces, with Grimme's free-rotor entropy for modes under about 100 cm⁻¹. Small imaginary wavenumbers, which waters' nearly free turns often give, count as real. The terms include the spin's multiplicity and the symmetry number, which for a complex and its clusters is that of its donors on the nearest ideal polyhedron, halved if it's chiral and its ligand isn't. A linear complex has the whole molecule's, if that is larger. Other forms, conformers and orbital degeneracy aren't counted. Solutes are at 1 mol/L, and water is the pure liquid.", "stand_ins": "So it searched again, with a closed-shell element standing in for the centre, for the outer waters of [WO(H₂PO₄)₂(OH)₂(H₂O)], and for the forms and outer waters of [WO₂(H₂PO₄)₂(OH)(H₂O)]⁻. DFT relaxed both results with the real element, and the second was taken if it was clearly lower or a new form.", "energies": "Final energies are single points by PySCF, in the def2-TZVPD basis with density fitting, in SMD's continuum of water at 25 °C, with SMD18's radii for Br and I and at least 2 Å for each metal. Elements past Kr have def2's scalar-relativistic core potentials, and there is no other relativity, no spin–orbit coupling and no counterpoise correction. The second continuum is C-PCM, with 1.2 times the van der Waals radii (1.32 Å for H, and at least 2.4 Å for metals) and no surface tensions. The values in a vacuum are on the same structures. There most ions with two or more negative charges don't bind their last electrons, which only the basis holds in.", "water": "With outer waters, a water molecule's chemical potential is the step from (H₂O)₁₂ to (H₂O)₁₃, by the means of about 16 searches of each. Without them, it's that of one molecule in the continuum, at 55.34 mol/L.", "protons": "With outer waters, the proton's chemical potential is calculated, as the step from (H₂O)₁₂ to H⁺(H₂O)₁₂. Without them it isn't calculated: its hydration free energy is −1112.5 kJ/mol, which Tissandier and colleagues derived from measurements (as given by Kelly, Cramer and Truhlar, J. Phys. Chem. B 111, 408).", "properties": "Charges, spins and Wiberg's bond orders are of ωB97M-V's orbitals in SMD, in intrinsic atomic orbitals that are built on the free atoms' Hartree–Fock orbitals. The frontier levels are that calculation's too, where the lowest empty one is often a diffuse state, and the dipole is about the centre of mass.", "tests": "Of 464 species that were searched again with twice the starts, 13 came out over 14 kJ/mol lower with outer waters, which is 2.5 powers of ten in a constant, and 13 as much higher. The largest fall was 25 kJ/mol. Of 925 searches of outer waters on ions that had several, 1 ended over 25 kJ/mol above their middle one, or the lower of two. Such a stray is left out, but wouldn't be noticed in a complex with a ligand, which nearly always has only one. In 189 reactions with no outer waters, ωB97M-V/def2-QZVPPD was 2.9 kJ/mol from the main method on average (4.2% of their free energies' mean size). In 189 reactions with no outer waters, ωB97M-V by Psi4 was 0.9 kJ/mol from the main method on average (1.3% of their free energies' mean size).", "runs": "The runs below include those on rival forms, whose warnings needn't apply to the forms that are used."}, "results": [{"model": "with 12 outer waters", "equation": "[WO(H₂PO₄)₂(OH)₂(H₂O)] ⇌ [WO₂(H₂PO₄)₂(OH)(H₂O)]⁻ + H⁺", "known_error": "Against 183 pKa values of complexes and oxoacids that were measured, or follow from measured constants, ωB97M-V's values with 12 outer waters were 1.6 powers of ten off on average (26% of their mean size), with a mean error of −0.3. The other methods' average misses were: PBE0-D3(BJ) 2.2, r²SCAN-D4 2.6, CCSD(T) 2.1 (on 81). Between like-charged cases that differ only in the ion or the ligand, the 1548 changes were off by 55% of their measured mean size, and 90% of the 1221 of a power of ten or more had the right sign. Within one oxidation state, the 563 changes were off by 80% of their measured mean size, and 85% of the 362 of a power of ten or more had the right sign. The check of ωB97M-V, whose marks were 2 powers of ten, 50% and 85%, was missed. For the 50 with this case's charges, the mean error was −1.0, with a standard deviation of 2.2. For the 2 with this ion, the mean error was +1.5. For the 10 with this ligand, the mean error was −2.0, with a standard deviation of 2.0.", "scatter": "Independent searches of one solute's outer waters scatter by about 6 kJ/mol, which here is a standard deviation of about 1.4 in the value.", "pKa": {"ωB97M-V": 1.4, "PBE0-D3(BJ)": 1.3, "r²SCAN-D4": 1.2}, "agreement": "The 3 methods agree in sign, and span 0.2, or 14% of ωB97M-V's value. They share the structures and the model of the water, whose errors aren't in that spread."}, {"model": "with no outer waters", "equation": "[WO(H₂PO₄)₂(OH)₂(H₂O)] ⇌ [WO₂(H₂PO₄)₂(OH)(H₂O)]⁻ + H⁺", "known_error": "Against 184 pKa values of complexes and oxoacids that were measured, or follow from measured constants, ωB97M-V's values with no outer waters were 3.7 powers of ten off on average (61% of their mean size), with a mean error of −1.6. The other methods' average misses were: PBE0-D3(BJ) 3.7, r²SCAN-D4 3.6, LC-ωPBE-D3(BJ) 3.8, CCSD(T) 4.3 (on 98). Between like-charged cases that differ only in the ion or the ligand, the 1583 changes were off by 91% of their measured mean size, and 87% of the 1256 of a power of ten or more had the right sign. Within one oxidation state, the 564 changes were off by 118% of their measured mean size, and 85% of the 363 of a power of ten or more had the right sign. The check of ωB97M-V, whose marks were 2 powers of ten, 50% and 85%, was missed. For the 51 with this case's charges, the mean error was −1.4, with a standard deviation of 3.9. For the 2 with this ion, the mean error was +1.0. For the 10 with this ligand, the mean error was −1.8, with a standard deviation of 1.5.", "pKa": {"ωB97M-V": -6.4, "PBE0-D3(BJ)": -3.4, "r²SCAN-D4": -4.3, "LC-ωPBE-D3(BJ)": -3.4}, "agreement": "The 4 methods agree in sign, and span 3.0, or 47% of ωB97M-V's value. They share the structures and the model of the water, whose errors aren't in that spread.", "in_another_continuum": {"ωB97M-V in C-PCM": -9.1}}], "free_energy's_parts_kJ_per_mol": {"ωB97M-V energy in a vacuum": 1209.5, "ωB97M-V SMD solvation": -83.7, "the protons' cited hydration": -1112.5, "B3LYP-D4 nuclear motion, with spin and symmetry": -49.8, "total with no outer waters": -36.5, "ωB97M-V change to the model with outer waters": 44.6, "total with 12 outer waters": 8.1}, "species": [{"species": "[WO(H₂PO₄)₂(OH)₂(H₂O)]", "spin": "singlet", "coordination_number": 6, "shape": "distorted octahedral", "opposite_each_other": ["H₂O and O", "OH and phosphoryl O of H₂PO₄", "OH and phosphoryl O of H₂PO₄"], "bonds_to_the_centre": [{"donor": "phosphoryl O of H₂PO₄", "B3LYP-D4_lengths_Å": [1.977, 1.994], "ωB97M-V_bond_orders": [0.61, 0.58]}, {"donor": "O", "B3LYP-D4_lengths_Å": [1.702], "ωB97M-V_bond_orders": [1.88]}, {"donor": "OH", "B3LYP-D4_lengths_Å": [1.888, 1.888], "ωB97M-V_bond_orders": [0.93, 0.93]}, {"donor": "H₂O", "B3LYP-D4_lengths_Å": [2.406], "ωB97M-V_bond_orders": [0.18]}], "ωB97M-V_charges_e": {"W": 2.15, "H₂PO₄, on average": -0.56, "H₂O": 0.15, "OH, on average": -0.31, "O": -0.55}, "the_ligands'_movable_protons_are_on": {"phosphoryl O": 4}, "most_positive_proton": {"on": "O", "ωB97M-V_charge_e": 0.448, "B3LYP-D4_bond_length_Å": 0.973}, "ωB97M-V_levels_eV": {"highest filled": -10.926, "lowest empty": -0.451}, "ωB97M-V_dipole_D": 14.76, "ωB97M-V_SMD_solvation_energy_kJ_per_mol": -222.9, "B3LYP-D4_zero_point_energy_kJ_per_mol": 349.6, "symmetry_number": 1, "searched": {"relaxations by the learned potential": 308, "constitutions ranked by DFT": 32, "forms that DFT began to relax": 9}, "other_forms": [{"form": "[WO₂(H₂PO₄)(H₃PO₄)(OH)(H₂O)]", "spin": "singlet", "shape": "octahedral", "donors": {"phosphoryl O of H₂PO₄": 1, "phosphoryl O of H₃PO₄": 1, "H₂O": 1, "OH": 1, "O": 2}, "the_ligands'_movable_protons_are_on": {"phosphoryl O": 5}, "free_energy_above_it_with_no_outer_waters_kJ_per_mol": {"ωB97M-V": -4.1, "PBE0-D3(BJ)": -2.5, "r²SCAN-D4": -0.4, "LC-ωPBE-D3(BJ)": -2.2}}], "B3LYP-D4_harmonic_wavenumbers_cm⁻¹": "26 43 69 109 127 138 143 167 181 188 200 217 221 238 243 250 259 266 276 300 323 344 356 378 393 400 433 472 480 494 498 530 552 582 602 639 667 709 775 826 850 852 893 904 947 971 983 1021 1024 1058 1163 1183 1201 1270 1580 2843 3329 3469 3744 3748 3759 3767 3777", "B3LYP-D4_atoms_Å": "W 0.000 0.000 0.000; O 1.703 0.737 0.682; P 2.976 1.616 0.614; O 2.618 3.046 1.143; O 3.172 1.736 -0.975; O 4.150 1.066 1.317; O 0.493 4.151 0.168; P -0.611 3.323 -0.390; O -0.622 1.885 0.184; O -0.619 3.197 -1.958; O -2.036 3.959 -0.153; O 0.834 0.927 -2.057; O 0.951 -1.528 -0.571; O -0.634 -0.637 1.446; O -1.494 -0.305 -1.113; H 1.788 3.482 0.751; H 3.923 2.279 -1.274; H -0.093 2.412 -2.265; H -2.165 4.371 0.720; H 1.771 1.216 -1.953; H 0.802 0.328 -2.822; H 1.538 -1.520 -1.346; H -1.595 0.075 -2.002", "forms_compared_with_outer_waters": {"about": "Each is from its own search, and as DFT left it. Their free energies are by ωB97M-V and the learned potential's vibrations, and are unsure by about 10 kJ/mol. ", "forms": [{"form": "[WO(H₂PO₄)₂(OH)₂(H₂O)]", "spin": "singlet", "shape": "octahedral", "donors": {"phosphoryl O of H₂PO₄": 2, "H₂O": 1, "OH": 2, "O": 1}, "the_ligands'_movable_protons_are_on": {"phosphoryl O": 4}, "free_energy_kJ_per_mol": 0}, {"form": "[WO₂(H₂PO₄)(H₃PO₄)(OH)(H₂O)]", "spin": "singlet", "shape": "octahedral", "donors": {"phosphoryl O of H₂PO₄": 1, "phosphoryl O of H₃PO₄": 1, "H₂O": 1, "OH": 1, "O": 2}, "the_ligands'_movable_protons_are_on": {"phosphoryl O": 5}, "free_energy_kJ_per_mol": 13}]}, "its_clusters_with_outer_waters": [{"hydrogen_bonds_given_to_the_outer_waters": 6, "hydrogen_bonds_taken_from_them": 7, "ωB97M-V_charge_on_them_e": 0.38, "B3LYP-D4_bonds_to_the_centre_Å": {"phosphoryl O of H₂PO₄": [2.019, 2.023], "O": [1.72], "OH": [1.853, 1.859], "H₂O": [2.27]}, "ωB97M-V_chemical_potential_less_that_with_no_outer_waters_kJ_per_mol": -62.8}], "the_first_cluster's_B3LYP-D4_atoms_Å": "W 0.000 0.000 0.000; O 1.617 0.786 0.919; P 2.820 1.733 1.003; O 2.386 3.054 1.736; O 3.147 2.095 -0.494; O 3.982 1.127 1.725; O 0.367 4.104 0.549; P -0.913 3.352 0.277; O -0.769 1.835 0.368; O -1.502 3.739 -1.129; O -2.046 3.679 1.302; O 0.987 1.075 -1.739; O 1.076 -1.423 -0.525; O -0.698 -0.730 1.393; O -1.367 -0.248 -1.225; H 1.571 3.497 1.315; H 3.726 2.923 -0.677; H -0.873 4.111 -1.841; H -2.264 4.672 1.434; H 1.802 1.582 -1.537; H 0.588 1.429 -2.576; H 1.947 -1.336 -1.052; H -1.780 0.442 -1.865; O 6.204 2.609 2.376; H 6.380 2.499 3.323; H 5.432 2.025 2.188; O -2.509 6.176 1.700; H -1.582 6.526 1.635; H -2.996 6.588 0.969; O 5.180 -0.846 0.186; H 6.016 -0.495 -0.158; H 4.821 -0.132 0.762; O 4.469 4.238 -0.912; H 5.297 4.189 -1.414; H 4.702 4.542 0.013; O -0.009 2.132 -3.985; H 0.424 1.956 -4.833; H 0.089 3.098 -3.802; O 3.325 -1.205 -1.769; H 3.289 -0.381 -2.280; H 4.024 -1.052 -1.079; O -2.378 1.539 -2.755; H -2.332 2.316 -2.162; H -1.636 1.699 -3.382; O 4.752 4.843 1.675; H 5.356 4.127 1.993; H 3.866 4.482 1.865; O 1.951 5.409 -1.333; H 2.857 5.038 -1.318; H 1.468 4.937 -0.621; O 0.044 4.650 -2.997; H -0.327 5.416 -3.461; H 0.853 4.976 -2.506; O 3.473 -0.902 3.572; H 4.311 -1.064 4.028; H 3.671 -0.179 2.938; O 0.152 6.683 1.568; H 0.309 5.786 1.195; H 0.465 7.295 0.885"}, {"species": "[WO₂(H₂PO₄)₂(OH)(H₂O)]⁻", "spin": "singlet", "coordination_number": 6, "shape": "distorted octahedral", "opposite_each_other": ["H₂O and O", "O and phosphoryl O of H₂PO₄", "OH and phosphoryl O of H₂PO₄"], "bonds_to_the_centre": [{"donor": "phosphoryl O of H₂PO₄", "B3LYP-D4_lengths_Å": [2.029, 2.141], "ωB97M-V_bond_orders": [0.51, 0.36]}, {"donor": "O", "B3LYP-D4_lengths_Å": [1.732, 1.737], "ωB97M-V_bond_orders": [1.68, 1.67]}, {"donor": "OH", "B3LYP-D4_lengths_Å": [1.928], "ωB97M-V_bond_orders": [0.79]}, {"donor": "H₂O", "B3LYP-D4_lengths_Å": [2.432], "ωB97M-V_bond_orders": [0.17]}], "ωB97M-V_charges_e": {"W": 2.06, "H₂PO₄, on average": -0.66, "O, on average": -0.71, "OH": -0.41, "H₂O": 0.11}, "the_ligands'_movable_protons_are_on": {"phosphoryl O": 4}, "most_positive_proton": {"on": "O", "ωB97M-V_charge_e": 0.443, "B3LYP-D4_bond_length_Å": 0.973}, "ωB97M-V_levels_eV": {"highest filled": -10.688, "lowest empty": 0.584}, "ωB97M-V_dipole_D": 6.92, "ωB97M-V_SMD_solvation_energy_kJ_per_mol": -306.6, "B3LYP-D4_zero_point_energy_kJ_per_mol": 319.9, "symmetry_number": 0.5, "searched": {"relaxations by the learned potential": 616, "constitutions ranked by DFT": 64, "forms that DFT began to relax": 18}, "other_forms": [{"form": "[WO(HPO₄)(H₂PO₄)(OH)₂]⁻", "spin": "singlet", "shape": "octahedral", "donors": {"phosphoryl O of HPO₄": 2, "phosphoryl O of H₂PO₄": 1, "OH": 2, "O": 1}, "the_ligands'_movable_protons_are_on": {"phosphoryl O": 3}, "free_energy_above_it_with_no_outer_waters_kJ_per_mol": {"ωB97M-V": 24.5, "PBE0-D3(BJ)": 29.1, "r²SCAN-D4": 26.2, "LC-ωPBE-D3(BJ)": 25.0}}], "B3LYP-D4_harmonic_wavenumbers_cm⁻¹": "40 47 55 87 115 128 132 153 162 166 175 199 217 232 239 251 260 268 283 291 352 356 372 383 407 445 475 487 495 501 518 541 602 604 693 763 844 865 870 885 894 931 947 947 992 1009 1044 1074 1147 1153 1209 1268 1587 2782 3158 3303 3751 3755 3790 3792", "B3LYP-D4_atoms_Å": "W 0.000 0.000 0.000; O 1.541 2.220 3.396; P 2.208 1.475 2.281; O 1.369 1.286 1.028; O 2.723 0.046 2.748; O 3.533 2.215 1.807; O -1.276 0.823 1.346; P -1.636 0.941 2.837; O -1.236 -0.258 3.635; O -3.198 1.203 2.806; O -1.041 2.281 3.402; O -0.258 1.142 -1.277; O -1.079 -1.305 -0.386; O 1.628 -0.841 -0.597; O 0.533 -1.307 1.981; H 2.034 -0.649 2.571; H 3.981 2.735 2.496; H -0.132 -1.109 2.701; H -3.630 1.230 3.677; H -0.022 2.291 3.442; H 1.643 -1.811 -0.615; H 0.499 -2.261 1.810", "its_clusters_with_outer_waters": [{"hydrogen_bonds_given_to_the_outer_waters": 4, "hydrogen_bonds_taken_from_them": 9, "ωB97M-V_charge_on_them_e": 0.04, "B3LYP-D4_bonds_to_the_centre_Å": {"phosphoryl O of H₂PO₄": [2.042, 2.136], "O": [1.731, 1.757], "OH": [1.89], "H₂O": [2.396]}, "ωB97M-V_chemical_potential_less_that_with_no_outer_waters_kJ_per_mol": -25.2}], "the_first_cluster's_B3LYP-D4_atoms_Å": "W 0.000 0.000 0.000; O 1.626 1.770 3.641; P 2.184 0.848 2.586; O 1.451 0.934 1.259; O 2.127 -0.664 3.087; O 3.699 1.113 2.293; O -1.206 1.191 1.139; P -1.772 1.455 2.540; O -1.943 0.175 3.324; O -3.099 2.239 2.327; O -0.829 2.471 3.295; O 0.242 1.148 -1.273; O -1.367 -0.949 -0.562; O 1.391 -1.212 -0.407; O -0.151 -1.308 2.001; H 1.256 -1.077 2.794; H 4.323 1.286 3.096; H -0.858 -0.936 2.591; H -3.622 2.481 3.192; H 0.137 2.178 3.456; H 1.476 -2.169 -0.078; H -0.335 -2.285 1.905; O -2.849 -3.109 0.401; H -3.340 -2.617 1.097; H -2.348 -2.396 -0.055; O -3.996 -1.372 2.254; H -4.701 -1.487 2.907; H -3.287 -0.862 2.708; O 3.137 2.441 5.808; H 2.893 1.875 6.556; H 2.512 2.195 5.082; O 4.093 -0.359 -0.271; H 4.139 0.157 0.553; H 3.151 -0.622 -0.332; O 5.214 1.602 4.291; H 4.547 1.887 4.972; H 5.620 0.796 4.644; O -0.671 -3.909 1.705; H -0.874 -4.389 2.522; H -1.541 -3.758 1.236; O -4.084 0.000 -0.246; H -3.162 -0.230 -0.473; H -4.200 -0.414 0.633; O -2.009 4.212 5.206; H -1.492 3.644 4.597; H -1.645 4.032 6.086; O -3.690 0.294 5.471; H -3.003 0.187 4.773; H -3.203 0.296 6.308; O 1.767 -3.642 0.427; H 0.945 -3.877 0.910; H 2.448 -3.468 1.121; O -4.278 2.807 4.511; H -4.169 1.938 4.972; H -3.570 3.378 4.897; O 3.689 -2.860 2.246; H 3.812 -3.420 3.028; H 3.256 -2.048 2.583"}], "run_times": ["a search by a learned potential (OrbMol-v2, with a cheap continuum), with single points and forces by B3LYP-D4 in C-PCM water in PySCF, 2 runs (25 to 26 atoms): 929 to 1,002 s each on 16 vCPUs (AMD EPYC, Intel Xeon).", "relaxation of the likeliest forms by B3LYP-D4 in C-PCM water, in PySCF, 3 runs (23 to 25 atoms): 854 to 1,110 s each on 16 vCPUs (AMD EPYC).", "a search by a learned potential (OrbMol-v2, with a cheap continuum), with single points by B3LYP-D4 in C-PCM water in PySCF (3 atoms): 18 s on 8 vCPUs (AMD EPYC).", "relaxation of the likeliest forms by B3LYP-D4 in C-PCM water, in PySCF (3 atoms): 17 s on 4 vCPUs (AMD EPYC).", "vibrations by B3LYP-D4 in C-PCM water, in PySCF (3 atoms): 5 s on 4 vCPUs (AMD EPYC).", "def2-TZVPD single points in PySCF, in four functionals in SMD water, and in ωB97M-V also in C-PCM and a vacuum, 3 runs (3 to 19 atoms): 11 to 1,521 s each on 4 vCPUs (AMD EPYC, Intel Xeon).", "def2-TZVPD single points in PySCF, in four functionals in SMD water, and in ωB97M-V also in C-PCM and a vacuum, 8 runs (22 to 23 atoms): 716 to 1,292 s each on 8 vCPUs (AMD EPYC, Intel Xeon).", "vibrations by B3LYP-D4 in C-PCM water, in PySCF, 4 runs (19 to 23 atoms): 981 to 1,662 s each on 16 vCPUs (AMD EPYC, Intel Xeon).", "a search for forms with more bound waters by a learned potential (OrbMol-v2, with a cheap continuum), with single points by B3LYP-D4 in C-PCM water in PySCF, 2 runs (25 to 26 atoms): 77 to 109 s each on 8 vCPUs (AMD EPYC).", "a search of outer waters by a learned potential (OrbMol-v2, with a cheap continuum), 3 runs (58 to 59 atoms): 1,120 to 1,260 s each on 32 vCPUs (AMD EPYC).", "relaxation with outer waters by B3LYP-D4 in C-PCM water, in PySCF, 6 runs (58 to 59 atoms): 1,331 to 3,927 s each on 32 vCPUs (AMD EPYC, Intel Xeon).", "a search of outer waters by a learned potential (OrbMol-v2, with a cheap continuum), with a closed-shell stand-in for the centre, 3 runs (58 to 59 atoms): 1,437 to 1,502 s each on 32 vCPUs (AMD EPYC).", "def2-TZVPD single points in PySCF, in three functionals in SMD water, 3 runs (58 to 59 atoms): 1,204 to 1,645 s each on 32 vCPUs (AMD EPYC).", "vibrations with outer waters by B3LYP-D4 in C-PCM water, in PySCF, 8 runs (58 to 59 atoms): 2,672 to 5,358 s each on 32 vCPUs (AMD EPYC, Intel Xeon).", "a search by a learned potential (OrbMol-v2, with a cheap continuum and a closed-shell stand-in for the centre), with single points and forces by B3LYP-D4 in C-PCM water in PySCF (25 atoms): 1,207 s on 16 vCPUs (Intel Xeon)."]}